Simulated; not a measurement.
{"formula": "Na2CeCdO4", "space_group": "P2/m", "property": "Bader charges", "method": {"name": "r²SCAN, with Bader's analysis of the density", "program": "our DFT code", "known_error": "In our tests on over 100 crystals, our DFT code's and VASP's mean charges of an element differed by 0.01 e in the median, and by about 0.3 e at most, in perchlorates, where our DFT code's match a calculation with all the electrons."}, "notes": ["A Bader charge is not an oxidation state: in a salt it's usually smaller, and in an alloy it also counts how the atoms share the space.", "Our own script averages the atoms' charges, and gives any maximum of the density on a bond between two like atoms of a non-metal or metalloid to those atoms.", "The remaining notes are on the crystal's structure and ground state.", "The gap of an oxide of Zn, Cd, In or tetravalent Sn in r²SCAN is often half the real one."], "structure": {"cell": {"a": 5.736, "b": 3.483, "c": 5.85, "beta": 109.12}, "sites": [["Na", "1a", 0, 0, 0], ["Na", "1e", 0.5, 0.5, 0], ["Ce", "1f", 0, 0.5, 0.5], ["Cd", "1g", 0.5, 0, 0.5], ["O", "2m", 0.2229, 0, 0.7239], ["O", "2n", 0.2487, 0.5, 0.2797]], "relaxed_in": "r²SCAN", "starting_structure": "a calculated one from the Alexandria database"}, "values": {"mean_charges_e": {"Na": 0.87, "Ce": 2.26, "Cd": 1.22, "O": -1.3}, "mean_basin_volumes_Å3": {"Na": 8.4, "Ce": 15.6, "Cd": 15.0, "O": 15.8}}, "ground_state": {"method": "r²SCAN", "program": "our DFT code", "energy_above_hull_meV_per_atom": 21, "magnetic_order": "none"}, "run_times": {"this_property": ["Our DFT code, r²SCAN single point with Bader charges (8 atoms, 336 k-points): 38 s on 4 vCPUs (Intel Xeon)."]}}